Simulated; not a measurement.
{"formula": "Ca2BiVO6", "space_group": "Cmc2_1", "property": "point defect", "of": {"defect": "Mo on V's site"}, "method": {"name": "r²SCAN supercell at one k-point, searched from several starting structures in PBEsol, relaxed in VASP, given its energies by single points in our DFT code, corrected for its size, and set against HSE06's band edges", "program": "VASP 6.6.1 for the supercells' structures, with our DFT code for their energies, our DFT code for the band edges and the permittivity, our DFT code for the search for higher spins, and pydefect 0.10.1 for the correction", "known_error": "Twenty donors' levels were 0.15 eV from measured ones on average, but the seven deeper than 0.1 eV were 0.4 off and the worst 1.4; formation energies were 0.5 eV off for Schottky and Frenkel pairs, nearly all in halides, and a like calculation of neutral oxygen vacancies was 0.8 eV off. All those tests but the oxygen vacancies' had VASP's energies for the supercells, and not our DFT code's. For those energies the cells weren't relaxed again in our DFT code, which would usually change the energies only slightly. A capture's relaxation and emission peak are more sensitive to that."}, "notes": ["Charges from +1 to −1 were calculated, in a supercell of 80 atoms whose images lie 10.5 Å apart. There, at one mean-value k-point, away from Γ, VASP relaxed ten defect structures with PBEsol, and then, with r²SCAN, the best at each charge that the defect held. A relaxation stops, often at its first step in the second functional, once it is predicted to gain under 4 meV more in the first or 8 meV in the second, and that gain is counted. One that runs out of steps may have up to 50 meV left. The size correction (after Kumagai and Oba) uses a static permittivity of 9.9 to 15.7 by axis.", "Where Mo has a partly filled d or f shell, its levels are less sure, since r²SCAN misplaces such a shell."], "caution": "Some of these results are doubtful; see the notes after them.", "values": {"host_band_gap_eV": 4.2, "stable_charges": [1, 0, -1], "transition_levels": [{"charges": "+1/0", "above_valence_band_eV": 2.86, "below_conduction_band_eV": 1.34}, {"charges": "0/-1", "above_valence_band_eV": 3.64, "below_conduction_band_eV": 0.56}], "formation_energy_with_fermi_level_at_valence_band_top_eV": {"+1": -1.67, "0": 1.19, "-1": 4.84}, "formation_energy_with_fermi_level_in_mid_gap_eV": 0.43, "growth_for_these_energies": {"favours_the_defect": "most", "chemical_potentials_from_elements_at_0_K_eV": {"Mo": -3.4, "V": -5.24}, "in_equilibrium_with": ["elemental Bi", "solid CaBi₂O₄ from the Materials Project", "solid Ca₃MoO₆ from Alexandria", "solid CaMoO₄ from the Materials Project"]}, "unpaired_electrons": {"+1": 0, "0": 1, "-1": null}, "capture_of_a_carrier": {"charge_before": 0, "captures": "hole", "zero_phonon_line_eV": 2.86, "relaxation_energy_eV": 1.27, "mean_phonon_energy_meV": 64, "huang_rhys_factor": 19.8, "classical_barrier_to_nonradiative_capture_eV": 0.5, "emission_peak_if_radiative_eV": 1.59, "emission_width_at_300_K_eV": 0.73}}, "structure": {"cell": {"a": 8.877, "b": 11.937, "c": 5.545}, "sites": [["Ca", "8b", 0.1965, 0.1064, 0], ["Bi", "4a", 0, 0.4099, 0.0139], ["V", "4a", 0, 0.1836, 0.4523], ["O", "4a", 0, 0.0534, 0.3216], ["O", "4a", 0, 0.1825, 0.7621], ["O", "8b", 0.1525, 0.496, 0.7532], ["O", "8b", 0.1559, 0.2475, 0.3343]], "relaxed_in": "r²SCAN", "starting_structure": "a calculated one from the Materials Project"}, "ground_state": {"method": "r²SCAN", "program": "our DFT code", "energy_above_hull_meV_per_atom": 0, "magnetic_order": "none"}, "notes_on_the_results": {"notes": ["Aligned by the mean electrostatic potential, HSE06's valence-band top lies 0.43 eV below r²SCAN's, and its conduction-band bottom 0.55 eV above r²SCAN's, whose gap is 3.22 eV with the supercell's settings. These values leave out spin–orbit coupling, which hardly changes the ground state's gap. Unless it is said below, a deep level stays put while those edges move, so its depth changes by that edge's shift.", "The formation energies and levels are from single points in our DFT code with r²SCAN, at the same k-point, on the structures that VASP relaxed: the perfect cell's and the defect's at charges of +1, 0 and −1. The elements' energies are our DFT code's too, as the chemical potentials are. The structures, the spins, the orbitals that decide which states count and the relaxation that follows a capture are VASP's. So are r²SCAN's own gap and band edges above, and the energy by which the perfect crystal traps a carrier, which therefore compares only roughly with the energies here.", "At a charge of +1, it has 4 O at 1.76 Å, where V had 4 O at 1.71 Å. At a charge of 0, with one unpaired electron and 78% of the atoms' spin on one Mo, it has 4 O at 1.83 Å, where V had 4 O at 1.71 Å. At a charge of −1, it has 4 O at 1.86 Å, where V had 4 O at 1.71 Å, and one O atom has moved 0.8 Å off its site.", "Where a closed shell's last filled and first empty orbitals lay close in energy and were at least partly localised, our DFT code relaxed it in r²SCAN both without spin and as a triplet. For the charge of −1, where they lay 0.63 eV apart, the triplet lies 0.08 eV higher than the closed shell. So the spin at −1 is unsure in r²SCAN. No state with opposed spins and no net moment was sought.", "At a charge of 0 the defect can capture a hole from the valence-band top, which frees 2.86 eV. The atoms then move, by 3.0 amu^½ Å in mass-weighted distance, and give 1.27 eV to phonons, so the emission peaks at 1.59 eV. Of that relaxation, 0.32 eV is the correction for the cell's size, mostly for the ions' polarisation beyond it. The motion and its forces are only those within the cell. By the forces that set off that motion, the phonons' mean energy is 64 meV, and so the Huang–Rhys factor is 20. That makes the band 0.67 eV wide at half its height in the cold, and 0.73 eV at 300 K. The two states' parabolas cross 0.50 eV up, which is the classical barrier to capture without light. Any error in HSE06's gap passes into these energies. Stiff modes rule the phonons' mean energy, so the Huang–Rhys factor is a lower bound. This isn't the light of a transition within Mo's own d or f shells, which wasn't calculated. The hole is taken from its band's edge, though by this method it first traps itself in this crystal, by 0.37 eV, which would lower the zero-phonon line by as much. In our tests in GaN, this method's emission peaks were 0.15 to 0.9 eV too low.", "O₂ is taken as no richer than at 1000 K and 1 bar, and all else is at 0 K. With the Fermi level less than 1.67 eV above the valence-band top its energy is below zero, so it would form until it had pushed the Fermi level back.", "By this method, the last electron at a charge of −1 is bound hardly more deeply, if at all, than one that traps itself in the perfect crystal, which gains 0.94 eV with its self-interaction avoided. So it may belong or pass to the host, and that charge may not be stable. Each charge's spin was chosen at a k-point that splits degenerate levels, and in PBEsol unless another came close there or a triplet was run as above, so a higher one may be the true one. Only the nearest neighbours are listed, so longer bonds may be left out. In such a compound of Bi and V, HSE06's gap may be too wide as well as too narrow, and the levels' depths err with it. The edges' error also passes into the formation energies of charged states, and of those with a shallow or localised carrier.", "The remaining notes are on the crystal's structure and ground state.", "Without spin–orbit coupling, a wide gap in r²SCAN of an oxide of Bi is typically within about 10% of the measured edge of absorption."]}, "run_times": {"this_property": ["Our DFT code, r²SCAN single point, 5 runs: from 10 s (20 atoms, 36 k-points) to 1.8 min (80 atoms, 1 k-point, spin-polarised) on 4 vCPUs, summing to 4.6 min.", "Our DFT code, HSE06 single point with band energies (20 atoms, 36 k-points, bands at 4 k-points): 1.8 min on 16 vCPUs (AMD EPYC).", "Our DFT code, r²SCAN single point with band energies (20 atoms, 64 k-points, bands at 4 k-points): 21 s on 4 vCPUs (Intel Xeon 6975P-C).", "Our DFT code, r²SCAN DFPT Γ-point phonons, permittivity and Born charges with their ground state (20 atoms, 36 k-points, further k-points of its own for the field's response): 6 s on one H100 GPU.", "pydefect, finite-size charge corrections, 12 runs: 2 to 3 s each on 4 vCPUs (AMD EPYC), summing to 30 s.", "Our DFT code, r²SCAN relaxation of a supercell's atoms, to compare its spins, 2 runs (80 atoms, 1 k-point): 2.0 min (4 steps) and 14 min (spin-polarised, 9 steps) on 4 vCPUs (Intel Xeon).", "Its runs, timed or not, include those on the perfect crystal, and any on an element, but not those behind its hull of competing phases."]}}